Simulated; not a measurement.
{"film": "amorphous In–Ga oxide (In:Ga = 2:1)", "defect": "none", "method": "Plane-wave PAW DFT in VASP 6.6.1, with the potentials In_d, Ga_d_GW, Zn, O and H, at 450 eV, in a periodic amorphous cell of about 72 metal atoms, made self-consistent at the one k-point (¼, ¼, ¼). Each run begins with a rough one in PBEsol, which in a charged cell gives a BRMIX warning, as it starts from neutral atoms. Every run is a single point at a structure that r²SCAN relaxed in our DFT code, in a cell that a learned potential had quenched. r²SCAN and LAK are meta-GGAs, and HSE06 is a screened hybrid. A shift is a core electron's binding energy, as XPS sees it, less its element's mean in the perfect cell. An initial-state shift has no hole, and is that of the depth of r²SCAN's 1s level, for the metals too. A shift with the hole comes from the cost in total energy of taking an electron from one atom's O 1s, In 3d, Ga 2p or Zn 2p shell and out of the cell, while the valence electrons relax, without spin, and the atoms and the other core electrons are held. That cost less the 1s level's depth is set against its mean over eight O, or two atoms of that metal, drawn at random from the perfect cell, and the difference is added to the initial-state shift. So a cell's drawn atoms of one element have the same mean shift in every method, and the methods' agreement on the metals is partly by construction. The crystals were relaxed in r²SCAN in VASP, and then run likewise. In, Ga and Zn count as bonded to O within 2.65, 2.35 and 2.5 Å, and to H within 2.45, 2.2 and 2.25, and H to O within 1.3.", "film's_making": "The film is modelled by 8 cubic, periodic and stoichiometric cells of 180 atoms, with no surface and no hydrogen of their own. A learned potential cooled each from a melt, at 10 K/ps from 1,900 to 700 K, at no pressure. r²SCAN relaxed the cells to zero pressure, though a cube keeps a shear stress of about 1 GPa, and aged them: it put a vacancy (neutral, and +2) or a proton at each O, or a hydride beside each metal atom, relaxed, undid that and relaxed again, and kept any form that was over 0.04 eV lower with no O–O or metal–metal bond. A wider search can still find lower ones. A sputtered or ALD film isn't made so, and its structure may differ.", "known_errors": "An initial-state shift can have the wrong sign beside a defect: in our first 450 or so defects, r²SCAN's hole added 0.4 to 1.0 eV at a hydroxyl, and took 0.3 to 1.0 eV from a metal with trapped electrons, 0.2 ± 0.1 from a hydride's metal and 0.1 ± 0.2 from an O beside a vacancy. Beside a charged defect that was alone, with no free carriers, the shifts would be roughly 0.2 eV higher for each positive charge and lower for each negative one, which can be 100% of them, and that isn't added. The few drawn atoms leave the zero of the shifts with a hole unsure by about 0.04 eV, or 8% of a shift of 0.5 eV. In five defects' cells, a cutoff of 600 eV or four k-points moved r²SCAN's shifts by at most 0.01 eV, or 2% of their mean size. Between gases, such shifts were within about 5% of those of PySCF with all electrons, though each metal had only two or three gases. No larger cell was tried, and no second code has repeated a film.", "lab_check": "Against hydroxyls' measured O 1s shifts in eight crystalline hydroxides and oxyhydroxides, r²SCAN's were 14% (0.16 eV) off on average, mostly too small, which passes our bar of 25%. LAK's and HSE06's were 12% off. In amorphous InGaZnO₄, ZnGa₂O₄ and ZnAl₂O₄, seven separations of O 1s from a metal's line, less the same in that metal's own oxide, were 92% (0.23 eV) off in r²SCAN, which misses that bar, though the sources themselves scatter by 0.1 to 0.3 eV. The shifts of metal–metal bonds in GaSe and InSe had the right sign and were 33% too small, but are too few for a test. No shift at a vacancy or a hydride was checked.", "series": "XPS shifts: perfect cells of amorphous In–Ga oxide (In:Ga = 2:1)", "cell": {"name": "cell 8", "atoms": "In48 Ga24 O108", "side_Å": 13.11, "film's_density_g/cm³": 6.44}, "atoms": [{"line": "In 3d of atom 19", "neighbours": "O at 2.05, 2.08, 2.16, 2.27 and 2.29 Å; nearest metal Ga at 3.00 Å", "initial-state_shift_in_r²SCAN_eV": 0.36, "shift_with_the_hole_eV": {"r²SCAN": 0.35, "LAK": 0.35, "HSE06": 0.35}}, {"line": "In 3d of atom 45", "neighbours": "O at 2.01, 2.09, 2.10, 2.17 and 2.63 Å; nearest metal Ga at 3.07 Å", "initial-state_shift_in_r²SCAN_eV": 0.58, "shift_with_the_hole_eV": {"r²SCAN": 0.59, "LAK": 0.59, "HSE06": 0.59}}, {"line": "Ga 2p of atom 48", "neighbours": "O at 1.84, 1.86, 1.86 and 1.89 Å; nearest metal Ga at 3.02 Å", "initial-state_shift_in_r²SCAN_eV": 0.1, "shift_with_the_hole_eV": {"r²SCAN": 0.14, "LAK": 0.12, "HSE06": 0.15}}, {"line": "Ga 2p of atom 59", "neighbours": "O at 1.82, 1.87, 1.95, 2.02 and 2.13 Å; nearest metal In at 3.03 Å", "initial-state_shift_in_r²SCAN_eV": -0.12, "shift_with_the_hole_eV": {"r²SCAN": -0.15, "LAK": -0.14, "HSE06": -0.17}}, {"line": "O 1s of atom 76", "neighbours_(and_how_many_O_each_metal_has)": "Ga at 1.86 Å (4 O), In at 2.10 Å (5 O), In at 2.14 Å (6 O)", "initial-state_shift_in_r²SCAN_eV": -0.16, "shift_with_the_hole_eV": {"r²SCAN": -0.12, "LAK": -0.12, "HSE06": -0.13}}, {"line": "O 1s of atom 89", "neighbours_(and_how_many_O_each_metal_has)": "Ga at 1.98 Å (5 O), In at 2.14 Å (5 O), In at 2.18 Å (6 O), In at 2.27 Å (6 O)", "initial-state_shift_in_r²SCAN_eV": -0.05, "shift_with_the_hole_eV": {"r²SCAN": -0.18, "LAK": -0.2, "HSE06": -0.17}}, {"line": "O 1s of atom 92", "neighbours_(and_how_many_O_each_metal_has)": "Ga at 1.89 Å (4 O), Ga at 1.95 Å (5 O), In at 2.11 Å (6 O)", "initial-state_shift_in_r²SCAN_eV": 0.27, "shift_with_the_hole_eV": {"r²SCAN": 0.4, "LAK": 0.4, "HSE06": 0.4}}, {"line": "O 1s of atom 114", "neighbours_(and_how_many_O_each_metal_has)": "Ga at 1.90 Å (5 O), Ga at 2.01 Å (5 O), In at 2.10 Å (6 O), In at 2.33 Å (6 O)", "initial-state_shift_in_r²SCAN_eV": 0.37, "shift_with_the_hole_eV": {"r²SCAN": 0.4, "LAK": 0.38, "HSE06": 0.4}}, {"line": "O 1s of atom 155", "neighbours_(and_how_many_O_each_metal_has)": "Ga at 1.84 Å (4 O), In at 2.10 Å (5 O), In at 2.11 Å (5 O)", "initial-state_shift_in_r²SCAN_eV": -0.04, "shift_with_the_hole_eV": {"r²SCAN": 0.06, "LAK": 0.06, "HSE06": 0.06}}, {"line": "O 1s of atom 159", "neighbours_(and_how_many_O_each_metal_has)": "In at 2.08 Å (5 O), In at 2.13 Å (6 O), In at 2.27 Å (6 O), In at 2.47 Å (7 O)", "initial-state_shift_in_r²SCAN_eV": 0.13, "shift_with_the_hole_eV": {"r²SCAN": -0.13, "LAK": -0.13, "HSE06": -0.12}}, {"line": "O 1s of atom 171", "neighbours_(and_how_many_O_each_metal_has)": "Ga at 1.89 Å (4 O), In at 2.25 Å (6 O), In at 2.26 Å (6 O), In at 2.36 Å (6 O)", "initial-state_shift_in_r²SCAN_eV": 0.12, "shift_with_the_hole_eV": {"r²SCAN": 0.02, "LAK": 0.03, "HSE06": 0.01}}, {"line": "O 1s of atom 177", "neighbours_(and_how_many_O_each_metal_has)": "Ga at 1.86 Å (4 O), Ga at 1.89 Å (6 O), In at 2.17 Å (6 O)", "initial-state_shift_in_r²SCAN_eV": 0.06, "shift_with_the_hole_eV": {"r²SCAN": 0.25, "LAK": 0.27, "HSE06": 0.24}}], "initial-state_shifts_of_all_its_atoms_in_r²SCAN_eV": {"In": {"atoms": 48, "standard_deviation": 0.28, "least": -0.51, "most": 0.62, "mean_by_neighbours,_where_three_or_more_have_them": {"the 14 with 5 O": 0.01, "the 30 with 6 O": 0.0, "the 4 with 7 O": -0.03}}, "Ga": {"atoms": 24, "standard_deviation": 0.2, "least": -0.38, "most": 0.67, "mean_by_neighbours,_where_three_or_more_have_them": {"the 10 with 4 O": 0.01, "the 12 with 5 O": -0.02}}, "O": {"atoms": 108, "standard_deviation": 0.32, "least": -0.76, "most": 0.8, "mean_by_neighbours,_where_three_or_more_have_them": {"the 22 with In2Ga": -0.23, "the 15 with In2Ga2": 0.32, "the 9 with In3": -0.37, "the 31 with In3Ga": 0.12, "the 17 with In4": -0.01, "the 11 with InGa2": -0.07}}}, "mean_binding_energy_of_O_1s_less_a_metal_line's,_less_the_same_in_its_crystalline_oxide_eV": {"In 3d, against In₂O₃": {"r²SCAN": 0.07, "LAK": 0.07, "HSE06": 0.03}, "Ga 2p, against β-Ga₂O₃": {"r²SCAN": -0.4, "LAK": -0.39, "HSE06": -0.39}}, "mean_seconds_for_one_hole_on_16_vCPUs,_with_the_last_two_starting_from_r²SCAN's_orbitals": {"the start in PBEsol": 261, "r²SCAN": 429, "LAK": 678, "HSE06": 2553}, "run_times": ["r²SCAN ground state, with core levels and field gradients, in VASP (180 atoms): 670 s on 16 vCPUs (Intel Xeon).", "single points with a core hole in r²SCAN, then LAK, then HSE06, in VASP, 12 runs (180 atoms): 2,757 to 5,423 s each on 16 vCPUs (AMD EPYC, Intel Xeon).", "LAK ground state, with core levels and field gradients, in VASP (180 atoms): 780 s on 16 vCPUs (Intel Xeon).", "HSE06 ground state, with core levels and field gradients, in VASP (180 atoms): 2,952 s on 16 vCPUs (Intel Xeon)."]}